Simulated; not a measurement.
{"fragment": "SiI2", "formula": "SiI2", "face": "PtSi(011)", "about": "Part of a network of reactions for the thermal atomic layer deposition of PtSi on itself. The slab was cut from the crystal at rev-vdW-DF2's lattice (a = 5.657, b = 3.626, c = 5.967 Å), and is 8.2 Å thick, with its lowest 50% of atoms held and Si outermost. In rev-vdW-DF2 it had the lowest surface energy of 37 endings of 9 low-index faces that aren't polar, each in its smallest cell, at chemical potentials midway between those of the film's equilibria with its two neighbouring solids. In rev-vdW-DF2's tests of this slab with Cl, CO and an adatom, a finer k-mesh than the energies' moved an energy of adsorption by up to 0.02 eV (1.4%), and more held layers by 0.11 eV (9.7%), where the percentages are of those energies' mean size.", "method": "Plane-wave PAW DFT. rev-vdW-DF2 made the structures and vibrations, from starts that learned potentials proposed, and r²SCAN+rVV10, optB88-vdW and RPBE are single points on those structures. optB88-vdW is close kin to rev-vdW-DF2, so their agreement shows little, and RPBE has no dispersion, so it binds large fragments too weakly. A star marks what is adsorbed. Each fragment is alone in its cell on a clean face, where a film that grows is crowded and rough. Energies are electronic, with no zero-point energy unless they say so. The slab is Pt48Si48, with its lowest 48 atoms held, in a cell of 1.58 nm² by 25 Å, with a dipole correction. Its k-mesh is 2×2 shifted for structures and 2×2 shifted for energies, which are extrapolated from a Gaussian smearing of 0.2 eV. Each energy had a search for lower electronic states. rev-vdW-DF2's also tested for a magnet, and the other methods have spin only where it found one. Free molecules and solids were relaxed in rev-vdW-DF2 too, in cells and meshes of their own, and each method has one cutoff for them and the slab. Atoms count as bonded within 1.22 times the sum of their covalent radii plus 0.1 Å, and hollows of different stacking aren't told apart. Wavenumbers are with the slab held still, so by the reduced mass the stretch of a bond to one of its atoms is too low, by up to about half where that atom is much the lighter.", "search": "The learned potential PET-MAD relaxed 112 starts, which were made by docking it at random sites. It then tried 64 changes to the lowest. Another learned potential relaxed 144 more starts. DFT relaxed 5 of the proposed structures.", "known_errors": ["Against 9 binding energies of H, O and small molecules on Ru, Rh and Ir, derived from measurements, the mean absolute error was 0.33 eV (29% of the mean size) in rev-vdW-DF2, 0.49 (43%) in r²SCAN+rVV10, 0.33 (29%) in optB88-vdW and 0.29 (25%) in RPBE. In rev-vdW-DF2, all of them were too strong. RPBE's error is mostly that of NH₃ and two alkanes, which it binds too weakly or not at all. In rev-vdW-DF2, 7 differences between them of over 0.2 eV (0.61 on average) were 25% off, and 100% had the right sign. So rev-vdW-DF2 missed our pass mark (0.2 eV and 25%, with differences under 50% off and 85% right in sign). Trends between faces are barely tested. No measured case had a halogen, a precursor or a large ligand, or was on Mo or a compound.", "A random 75 early fragments were searched again, about three times as hard and from another seed. In rev-vdW-DF2 that found a state over 0.1 eV lower (3% of a mean formation energy) in 6 of them, by at most 0.8 eV. The larger ones among them had had about 50 to 65 starts on PET-MAD, where later ones have 112."], "first_starts_that_became_something_else_on_PET-MAD": {"SiI* + I*": 21, "2 I* + Si*": 10}, "adsorption_energy_eV": {"reaction": "SiI2(g) → SiI2*", "rev-vdW-DF2": -2.32, "r²SCAN+rVV10": -2.61, "optB88-vdW": -2.32, "RPBE": -1.36, "range": "1.25 eV, 58% of their mean size (0.29 eV without RPBE)", "signs": "agree"}, "formation_energy_eV": {"reaction": "2 HI(g) + SiH4(g) → SiI2* + 3 H2(g)", "rev-vdW-DF2": -2.41, "r²SCAN+rVV10": -2.42, "optB88-vdW": -2.44, "RPBE": -1.39, "range": "1.05 eV, 48% of their mean size (0.03 eV without RPBE)", "signs": "agree"}, "desorption": {"about": "Whole, by detailed balance with an ideal gas, assuming that every collision sticks with no barrier, on 15 sites a nm². It may react sooner. The adsorbate's atoms vibrate harmonically on a rigid slab, with imaginary modes and those under 50 cm⁻¹ raised to that, which understates the entropy of what is loosely bound.", "°C": [200, 300, 400], "rev-vdW-DF2_zero_point_change_on_adsorbing_eV": 0.03, "free_energy_of_adsorption_at_10_Pa_eV": {"rev-vdW-DF2": [-0.95, -0.68, -0.41], "r²SCAN+rVV10": [-1.24, -0.96, -0.7], "optB88-vdW": [-0.95, -0.68, -0.41], "RPBE": [0.01, 0.28, 0.55]}, "log10_rate_constant_per_s": {"rev-vdW-DF2": [-6.4, -2.3, 0.5], "r²SCAN+rVV10": [-9.5, -4.8, -1.6], "optB88-vdW": [-6.4, -2.3, 0.5], "RPBE": [3.8, 6.1, 7.7], "range": [13.3, 10.9, 9.3], "range_without_RPBE": [3.1, 2.5, 2.1]}}, "in_rev-vdW-DF2": {"bonded": "Si to 2 Pt and 1 Si", "bonds_to_the_slab_Å": {"Si2–Si(s)": [2.45], "Si2–Pt(s)": [2.48, 2.97]}, "own_bonds_Å": {"I1–Si2": 2.53, "Si2–I3": 2.54}, "bader_charge_e": 0.12, "bader_charges_e": {"I1": -0.41, "Si2": 0.94, "I3": -0.41}, "work_function_eV": {"clean": 5.07, "with_it": 5.23}, "d_band_centre_of_the_bonded_atoms_when_clean_eV": -3.4, "largest_move_of_a_slab_atom_Å": 0.3, "wavenumbers_cm-1": "17 30 31 56 66 100 261 302 330", "poses_and_their_eV_above_it_on_the_structures_mesh": [["Si to 2 Pt and 1 Si", 0.0], ["I to 1 Si; Si to 1 Pt and 1 Si", 0.02], ["Si to 2 Pt; I to 1 Si", 0.06], ["Si to 2 Si", 0.07], ["Si to 1 Pt and 1 Si; I to 1 Si", 0.11]], "structure_Å": "I1 0.00 0.00 2.68; Si2 -0.42 -1.95 1.12; I3 -0.63 -3.91 2.72; Pt(s) -0.73 -0.26 -1.30; Pt(s) 1.25 -2.31 -0.67; Si(s) -2.55 -1.54 -0.02"}, "run_times": ["a search for a fragment's poses with the learned potential PET-MAD (99 atoms): 625 s on 16 vCPUs (Intel Xeon).", "relaxations with a learned potential, and not DFT (99 atoms): 20 s on one shared H100.", "rev-vdW-DF2 relaxation of a slab, 6 runs (96 to 99 atoms): 43 to 336 s each on 16 vCPUs (AMD EPYC, Intel Xeon).", "rev-vdW-DF2 single point on a slab, with a search for lower electronic states, 4 runs (96 to 99 atoms): 25 to 611 s each on 16 vCPUs (AMD EPYC, Intel Xeon).", "r²SCAN+rVV10 single point on a slab, with a search for lower electronic states, 2 runs (96 to 99 atoms): 137 to 381 s each on 16 vCPUs (AMD EPYC, Intel Xeon).", "optB88-vdW single point on a slab, with a search for lower electronic states, 2 runs (96 to 99 atoms): 42 to 63 s each on 16 vCPUs (AMD EPYC, Intel Xeon).", "RPBE single point on a slab, with a search for lower electronic states, 2 runs (96 to 99 atoms): 25 to 73 s each on 16 vCPUs (AMD EPYC).", "rev-vdW-DF2 force constants of an adsorbate by finite differences in the DFT code (99 atoms): 533 s on 16 vCPUs (Intel Xeon)."]}